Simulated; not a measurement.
{"formula": "C22H38O6", "space_group": "P1", "property": "band gap", "method": {"name": "HSE06, without phonons or spin–orbit coupling, but for the values that name the coupling", "program": "dft", "known_error": "In our tests on crystals of molecules or rare-gas atoms, HSE06's gap was 2 to 4.6 eV narrower than our G₀W₀'s and 3.8 narrower than one measured band gap, though 0.3 above one edge of absorption."}, "notes": ["Coordinates of k are in the reciprocal axes of the conventional cell."], "values": {"band_gap_eV": 5.26, "gap_type": "indirect", "valence_top_at": "zone-boundary point k = (0.5, 0, 0.5)", "conduction_bottom_at": "zone-boundary point k = (0, 0.5, 0)", "least_direct_gap_eV": 5.48, "least_direct_gap_at": "zone-boundary point k = (0, 0.5, 0)", "band_gap_with_spin_orbit_eV": 5.26}, "structure": {"cell": {"a": 4.582, "b": 5.483, "c": 20.772, "alpha": 88.06, "beta": 84.67, "gamma": 78.47}, "sites": [["C", "1a", 0, 0, 0], ["C", "1a", 0.0306, 0.8173, 0.5818], ["C", "1a", 0.0433, 0.5685, 0.0726], ["C", "1a", 0.132, 0.9431, 0.6368], ["C", "1a", 0.1544, 0.4629, 0.5029], ["C", "1a", 0.1702, 0.7643, 0.9674], ["C", "1a", 0.2094, 0.5554, 0.0163], ["C", "1a", 0.2725, 0.6091, 0.5522], ["C", "1a", 0.2742, 0.1218, 0.4189], ["C", "1a", 0.3928, 0.2613, 0.4697], ["C", "1a", 0.3927, 0.7819, 0.3345], ["C", "1a", 0.5122, 0.9218, 0.3851], ["C", "1a", 0.5104, 0.4348, 0.2519], ["C", "1a", 0.5548, 0.5023, 0.7832], ["C", "1a", 0.5964, 0.2997, 0.8338], ["C", "1a", 0.6306, 0.5808, 0.301], ["C", "1a", 0.6424, 0.1012, 0.1676], ["C", "1a", 0.7256, 0.484, 0.7275], ["C", "1a", 0.7515, 0.2283, 0.2213], ["C", "1a", 0.7766, 0.0642, 0.8037], ["C", "1a", 0.7984, 0.787, 0.09], ["C", "1a", 0.9733, 0.2652, 0.7124], ["H", "1a", 0.0525, 0.7144, 0.9277], ["H", "1a", 0.052, 0.5923, 0.466], ["H", "1a", 0.0754, 0.4183, 0.1082], ["H", "1a", 0.0918, 0.0368, 0.4414], ["H", "1a", 0.1841, 0.3259, 0.6971], ["H", "1a", 0.1421, 0.0615, 0.0331], ["H", "1a", 0.1945, 0.808, 0.6758], ["H", "1a", 0.1742, 0.2557, 0.3827], ["H", "1a", 0.2106, 0.6974, 0.3575], ["H", "1a", 0.3289, 0.0239, 0.621], ["H", "1a", 0.2922, 0.9145, 0.2981], ["H", "1a", 0.3657, 0.4816, 0.5904], ["H", "1a", 0.3264, 0.3545, 0.2755], ["H", "1a", 0.3817, 0.3926, 0.0038], ["H", "1a", 0.3773, 0.2627, 0.8528], ["H", "1a", 0.3827, 0.6674, 0.7935], ["H", "1a", 0.4591, 0.6877, 0.5292], ["H", "1a", 0.4133, 0.5627, 0.2141], ["H", "1a", 0.4911, 0.1286, 0.5063], ["H", "1a", 0.4515, 0.0159, 0.1852], ["H", "1a", 0.5528, 0.8595, 0.9734], ["H", "1a", 0.5764, 0.345, 0.4471], ["H", "1a", 0.6123, 0.7882, 0.4213], ["H", "1a", 0.5697, 0.2361, 0.1292], ["H", "1a", 0.6459, 0.5314, 0.9008], ["H", "1a", 0.5854, 0.7287, 0.1045], ["H", "1a", 0.6361, 0.9875, 0.7733], ["H", "1a", 0.6947, 1.0066, 0.3625], ["H", "1a", 0.6954, 0.6309, 0.691], ["H", "1a", 0.7341, 0.4513, 0.3377], ["H", "1a", 0.8103, 0.6649, 0.2767], ["H", "1a", 0.8308, 0.0899, 0.2583], ["H", "1a", 0.8534, 0.9261, 0.8406], ["H", "1a", 0.8338, 0.7413, 0.5993], ["H", "1a", 0.9448, 0.3062, 0.2022], ["H", "1a", 0.9283, 0.1468, 0.9649], ["H", "1a", 0.958, 0.9567, 0.5445], ["H", "1a", 0.9741, 0.3791, 0.527], ["O", "1a", 0.0396, 0.1095, 0.7664], ["O", "1a", 0.4493, 0.8088, 0.9383], ["O", "1a", 0.7509, 0.368, 0.8854], ["O", "1a", 0.734, 0.9511, 0.0362], ["O", "1a", 0.8924, 0.1357, 0.6608], ["O", "1a", 0.882, 0.9117, 0.1412]], "relaxed_in": "r²SCAN+rVV10", "starting_structure": "a measured one from the Crystallography Open Database"}, "ground_state": {"method": "r²SCAN+rVV10", "program": "dft", "energy_above_hull_meV_per_atom": 156, "band_gap_eV": 4.05, "magnetic_order": "none"}, "notes_on_the_results": {"notes": ["Spin–orbit coupling doesn't change the gap in r²SCAN on this structure, and so is taken not to change HSE06's."]}, "run_times": {"this_property": ["HSE06 single point with band energies (66 atoms, 16 k-points, bands at 4 k-points): 27 s on 32 vCPUs (AMD EPYC).", "r²SCAN single point, 2 runs (66 atoms): 14 s (24 k-points) and 25 s (84 k-points) on 16 vCPUs (AMD EPYC).", "r²SCAN single point with band energies, 2 runs (66 atoms, 24 k-points): 26 s (bands at 44 k-points) and 48 s (bands at 94 k-points) on 16 vCPUs (AMD EPYC).", "r²SCAN+SOC single point with band energies (66 atoms, 24 k-points, with a search for the band edges over many further k-points): 1.7 min on 16 vCPUs (AMD EPYC).", "Together these used 72 vCPU-minutes.", "Of these, the runs added for a study of the band edges with spin–orbit coupling (methods run: r²SCAN, r²SCAN+SOC) used 57 vCPU-minutes.", "A calculation may also rest on runs that weren't added for it."]}}